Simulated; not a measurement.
{"formula": "AuSn", "space_group": "Cmcm", "property": "vacancy", "of": {"defect": "Au vacancy", "charge": 0}, "method": {"name": "r²SCAN supercell, relaxed in a fixed cell", "program": "dft", "known_error": "In 25 pure metals the vacancy's energy was 0.3 eV from the measured one on average and up to 1.1 eV off; no alloy or metallic compound was checked, and of magnetic compounds only two oxides, whose O vacancies were 0.3 and 0.9 eV too high."}, "notes": ["It is in a supercell of 48 atoms that repeats every 11.0 Å.", "Its cell was run without spin, so no moment was looked for.", "In the compound the chemical potential of Au is at most its element's, and wherever it is lower, the vacancy costs less by as much.", "The values leave out spin–orbit coupling."], "values": {"formation_energy_with_its_atom_put_in_its_element_eV": 0.65, "the_same_with_no_atom_moved_eV": 0.77, "element_as": "fcc Au (space group Fm-3m)", "change_of_net_moment_muB": null}, "structure": {"cell": {"a": 4.032, "b": 10.955, "c": 4.01}, "sites": [["Au", "4c", 0, 0.0989, 0.25], ["Sn", "4c", 0, 0.3562, 0.25]], "relaxed_in": "r²SCAN", "starting_structure": "a calculated one from the Alexandria database"}, "ground_state": {"method": "r²SCAN", "program": "dft", "energy_above_hull_meV_per_atom": 53, "magnetic_order": "none"}, "notes_on_the_results": {"notes": ["Relaxing moves the nearest atoms: 7 Sn by 0.02 to 0.38 Å inwards; 2 Au by 0.02 Å inwards.", "A learned potential (PET-OMat) gave DFT its first guess, and found no other low minimum by pushing the atoms around this vacancy. From the undistorted crystal, DFT reached the same energy.", "The remaining notes are on the crystal's structure and ground state.", "The crystal lies 53 meV per atom above another structure of this formula, a measured one (COD 1510301) in space group P6_3/mmc."]}, "run_times": {"this_property": ["The learned potential PET-OMat, relaxations of a supercell with a vacancy (47 atoms, 1 defect position): 38 s on 16 vCPUs (AMD EPYC).", "r²SCAN relaxation in a fixed cell, 3 runs (16 k-points): from 25 s (48 atoms, 4 steps) to 38 s (47 atoms, 5 steps) on 16 vCPUs (AMD EPYC), summing to 97 s.", "r²SCAN single point, 2 runs (4 atoms): 6 s (192 k-points) and 17 s (1,728 k-points) on 4 vCPUs (AMD EPYC).", "r²SCAN single point, 2 runs (47 atoms): 23 s (16 k-points) and 2.2 min (144 k-points) on 16 vCPUs (AMD EPYC).", "Together these used 78 vCPU-minutes.", "Its runs, timed or not, include those on the perfect crystal, but not any shared ones behind its element's energy."]}}